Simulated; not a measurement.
{"formula": "ZnSc2O4", "space_group": "Fd-3m", "property": "point defect", "of": {"defect": "Zr on Sc's site"}, "method": {"name": "HSE06 supercell at one k-point, with the atoms held where r²SCAN left them after a search in PBEsol, and corrected for its size", "program": "VASP 6.6.1, with our DFT code for the band gap and the permittivities, and pydefect 0.10.1 for the correction", "known_error": "Twenty donors' levels were 0.13 eV from measured ones on average, but the eight deeper than 0.1 eV were 0.3 off and the worst 1.2."}, "notes": ["Charges from +1 to −1 were calculated, in a supercell of 84 atoms whose images lie 10.7 Å apart. There, at one mean-value k-point, away from Γ, VASP relaxed nine defect structures with PBEsol, and then, with r²SCAN, the best at each charge that the defect held. A relaxation stops, often at its first step in the second functional, once it is predicted to gain under 4 meV more in the first or 8 meV in the second, and that gain is counted. One that runs out of steps may have up to 50 meV left. The size correction (after Kumagai and Oba) uses a static permittivity of 15.5.", "Only the nearest neighbours are listed, so longer bonds may be left out.", "The remaining notes are on the crystal's structure and ground state.", "The gap in r²SCAN is typically 20 to 30% too narrow, by our tests."], "caution": "Some of these results are doubtful; see the notes after them.", "values": {"host_band_gap_eV": 4.88, "stable_charges": [1, 0], "further_charges_may_be_stable": true, "transition_levels": [{"charges": "+1/0", "above_valence_band_eV": 4.85, "below_conduction_band_eV": 0.03, "kind": "shallow donor"}]}, "structure": {"origin_choice": 2, "cell": {"a": 8.727}, "sites": [["Zn", "8a", 0.125, 0.125, 0.125], ["Sc", "16d", 0.5, 0.5, 0.5], ["O", "32e", 0.2587, 0.2587, 0.2587]], "relaxed_in": "r²SCAN", "starting_structure": "a calculated one from the Open Quantum Materials Database"}, "ground_state": {"method": "r²SCAN", "program": "our DFT code", "energy_above_hull_meV_per_atom": 41, "magnetic_order": "none"}, "notes_on_the_results": {"notes": ["VASP then ran HSE06 on two of the defect's structures and on the perfect cell, with the atoms held. Those are the states that were stable in r²SCAN or might become so, with any other spin that lay lowest in PBEsol but that neither of the two could hold, and the hybrid hasn't tested any other charge. The valence-band top is the perfect cell's highest level, moved by r²SCAN's step from its k-point to the true top, and the gap of 4.9 eV is HSE06's by our DFT code.", "As the Fermi level rises through the gap, the defect's charge goes from +1 to 0. (+1/0) is shallow: no deeper state of its electron was found, and a hydrogen-like model with a calculated band mass of 0.47 free-electron masses binds it by roughly 0.027 eV. No negative state was found to be stable in the gap (but no starting structure put a second electron into the first one's distortion).", "Counting from the valence-band top, the study from r²SCAN's energies, in the same gap, has (+1/0) at 4.81 eV. That study's energy at a charge of 0 isn't plain r²SCAN's, whose self-interaction tends to spread a carrier. The trapped electron's energy is taken from its orbital, as calculated in the same structure without that carrier. Not all of that study's levels are settled.", "At a charge of +1, it has 6 O at 2.10 Å, where Sc had 6 O at 2.11 Å.", "Where Zr has a partly filled d or f shell, its levels are less sure, since its structures and spins come from semilocal functionals, and a hybrid too can misplace such a shell. At a charge of −1 the extra electrons spread widely from each of the search's usual starting structures that settled in PBEsol, whose conduction band lies too low. So three distorted starting structures were relaxed again at a k-point where that band lies 0.48 eV higher. None gave a settled structure with those electrons localised in the gap. A DX centre isn't ruled out.", "A shallow level's depth isn't the hybrid's own, since the model takes its mass and permittivity from the study in r²SCAN. HSE06 often makes so wide a gap too narrow, by a few tenths of an eV or, in the widest, by over 2 eV, so levels may lie further from one edge or both than is given, and one just inside the true gap may be missed."]}, "run_times": {"this_property": ["Our DFT code, r²SCAN single point (14 atoms, 4×4×4 k-mesh): 3 s on 4 vCPUs (AMD EPYC 9R45).", "Our DFT code, HSE06 single point (14 atoms, 3×3×3 k-mesh): 9 s on 16 vCPUs (AMD EPYC).", "Our DFT code, r²SCAN single point with band energies (14 atoms, 5×5×5 k-mesh, bands at 4 k-points): 6 s on 4 vCPUs (Intel Xeon Platinum 8375C).", "Our DFT code, r²SCAN DFPT Γ-point phonons, permittivity and Born charges with their ground state (14 atoms, 4×4×4 k-mesh, further k-points of its own for the field's response): 87 s on 4 vCPUs (Intel Xeon Platinum 8375C).", "pydefect, finite-size charge corrections, 13 runs: 2 to 3 s each on 4 vCPUs (AMD EPYC), summing to 27 s.", "Its runs, timed or not, include those on the perfect crystal, and the semilocal search for the defect's structures."]}}